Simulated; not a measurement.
{"formula": "RbKPdSe2", "space_group": "Imm2", "property": "electric field gradients and quadrupole couplings", "method": {"name": "r²SCAN+rVV10", "program": "dft", "known_error": "In our tests on 74 crystals, 83 quadrupole couplings of various elements lay typically 10% from the measured ones, and within 25% four times in five, though small ones can be far off."}, "notes": ["The gradients are for atoms at rest. Vzz is the tensor's principal value of largest size. A coupling is the size of eQVzz/h, for the isotope's tabulated quadrupole moment Q (Stone, IAEA, INDC(NDS)-0833, 2021)."], "caution": "The crystal's structure or ground state is in some doubt; see the notes after the results.", "values": {"sites": {"Rb": {"Vzz_1e21_V_per_m2": 4.35, "asymmetry": 0.34, "isotope": "87Rb", "quadrupole_coupling_size_MHz": 14.1, "highest_NQR_line_MHz": 7.16}, "K": {"Vzz_1e21_V_per_m2": 1.46, "asymmetry": 0.55, "Vzz_axis": "along a (towards a neighbouring K)", "isotope": "39K", "quadrupole_coupling_size_MHz": 2.13, "highest_NQR_line_MHz": 1.12}, "Pd": {"Vzz_1e21_V_per_m2": null}, "Se": {"Vzz_1e21_V_per_m2": -21.2, "asymmetry": 0.18}}}, "structure": {"cell": {"a": 3.771, "b": 7.494, "c": 9.815}, "sites": [["Rb", "2a", 0, 0, 0], ["K", "2a", 0, 0, 0.3913], ["Pd", "2b", 0, 0.5, 0.1937], ["Se", "4d", 0, 0.2181, 0.6938]], "relaxed_in": "r²SCAN+rVV10", "starting_structure": "a calculated one from the Open Quantum Materials Database"}, "ground_state": {"method": "r²SCAN+rVV10", "program": "dft", "energy_above_hull_meV_per_atom": 6, "magnetic_order": "none"}, "notes_on_the_results": {"notes": ["In 10²¹ V/m², Vzz comes out as −4.13 (asymmetry 0.50) at Pd. That isn't given as a value, since it's what is left of large parts that cancel, on which our codes have disagreed.", "The remaining notes are on the crystal's structure and ground state.", "At its size, the gap in r²SCAN+rVV10 is typically 20 to 40% too narrow, by our tests, and can be under half the real one."]}, "run_times": {"this_property": ["r²SCAN+rVV10 single point with electric field gradients (5 atoms, 288 k-points): 8 s on 4 vCPUs (AMD EPYC)."]}}